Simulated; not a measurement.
{"formula": "La2Au4InGe3", "space_group": "P-4m2", "property": "relaxed structure and formation energy", "method": {"name": "r²SCAN", "program": "our DFT code", "known_error": "On alloys and other crystals with few anions or none in our tests, it missed measured formation enthalpies by 0.05 eV per atom and volumes by 1.5% on average. Its competing phases and elements may have used any of our builds. Put on one zero, their energies agreed within 0.13 meV per atom in nine of ten, but about one magnetic run in fifty ended in another state."}, "notes": ["A learned potential took the relaxation's first steps, and DFT finished it. No distortion of lower symmetry was looked for, except any that an order of spins or orbitals brings, so the crystal may be unstable against one.", "The values with spin–orbit coupling rest on a further run, with no atom moved. All the others leave it out. In our tests on six compounds, our DFT code and VASP differed by 0.01 eV per atom on average in the coupling's effect on the formation energy.", "The hull is built from a list of measured and predicted phases of these elements, in the same method. Most of those were relaxed by a learned potential and then loosely by DFT, which in a few left the potential's cell as it was.", "In our tests the cohesive energies of 22 transition metals missed by 0.4 eV per atom on average, and a compound carries its elements' errors in proportion.", "The states at the Fermi level are averaged over about 0.1 eV.", "A label such as Au1 counts that element's sites, in the structure's order.", "The formation energy is relative to double hcp La, fcc Au, tetragonal In and diamond Ge.", "Our list of phases has no other structure of this formula, so none was compared."], "values": {"formation_energy_eV_per_atom": -0.668, "energy_above_hull_meV_per_atom": 13, "cohesive_energy_eV_per_atom": 4.23, "band_gap_eV": 0.0, "states_at_fermi_level_per_eV_per_atom": 0.37, "unenhanced_sommerfeld_coefficient_mJ_per_K2_per_mol_of_atoms": 0.87, "density_g_per_cm3": 10.68, "volume_Å3_per_atom": 21.74, "magnetic_order": "none", "formation_energy_with_spin_orbit_eV_per_atom": -0.689, "band_gap_with_spin_orbit_eV": 0.0, "states_at_fermi_level_with_spin_orbit_per_eV_per_atom": 0.37, "dimensions_of_bonding": 3, "is_polar": false, "nearest_neighbours_Å": {"Au–Ge": 2.5, "Au–In": 2.74, "La–Ge": 3.33}, "neighbours": {"La": "6 Ge (4 at 3.33 and 2 at 3.71 Å), 8 Au (4 at 3.40 and 4 at 3.41 Å) and 2 In at 3.71 Å [1 more Ge at 4.02 Å]", "Au1 and Au2": "4 Ge at 2.64 Å, 4 Au at 3.13 Å and 4 La at 3.40 Å", "Au3": "3 Ge (1 at 2.50 and 2 at 2.74 Å), 2 In at 2.74 Å and 4 La at 3.41 Å", "In": "4 Au at 2.74 Å, 4 Ge at 3.13 Å and 4 La at 3.71 Å [distorted cuboctahedron]", "Ge1": "4 Au at 2.74 Å, 4 In at 3.13 Å and 4 La at 3.71 Å [distorted cuboctahedron]", "Ge2": "5 Au (1 at 2.50 and 4 at 2.64 Å) and 4 La at 3.33 Å"}, "lowest_mixture_of_other_formulas": [{"formula": "LaAu2Ge2", "space_group": "I4/mmm", "share_of_atoms": 0.5, "formation_energy_eV_per_atom": -0.643, "structure_is_by_analogy": true}, {"formula": "LaAu2InGe", "space_group": "P4/nmm", "share_of_atoms": 0.5, "formation_energy_eV_per_atom": -0.72, "structure_is_by_analogy": true}], "energy_above_that_mixture_meV_per_atom": 13}, "structure": {"cell": {"a": 4.423, "c": 11.109}, "sites": [["La", "2g", 0, 0.5, 0.2323], ["Au", "1a", 0, 0, 0], ["Au", "1b", 0.5, 0.5, 0], ["Au", "2g", 0, 0.5, 0.6455], ["In", "1c", 0.5, 0.5, 0.5], ["Ge", "1d", 0, 0, 0.5], ["Ge", "2g", 0, 0.5, 0.8704]], "relaxed_in": "r²SCAN", "before_relaxation": {"source": "a calculated one from the Alexandria database", "space_group": "P-4m2", "cell": {"a": 4.473, "c": 11.155}, "sites": [["La", "2g", 0, 0.5, 0.2306], ["Au", "1a", 0, 0, 0], ["Au", "1b", 0.5, 0.5, 0], ["Au", "2g", 0, 0.5, 0.6456], ["In", "1c", 0.5, 0.5, 0.5], ["Ge", "1d", 0, 0, 0.5], ["Ge", "2g", 0, 0.5, 0.8705]]}}, "notes_on_the_results": {"notes": ["No lower state came from starting with parallel or opposed spins."]}, "run_times": {"relaxation_and_ground_state": ["The learned potential PET-MAD, first guess at the structure, which DFT may not use (10 atoms): 16 s on 4 vCPUs (AMD EPYC).", "Our DFT code, r²SCAN single point, 9 runs: from 12 s (10 atoms, 144 k-points, light settings) to 50 s (20 atoms, 72 k-points, spin-polarised, light settings) on 4 vCPUs (AMD EPYC), summing to 4.1 min.", "Our DFT code, r²SCAN single point, 2 runs (20 atoms, 72 k-points, spin-polarised, light settings): 21 to 25 s each on 16 vCPUs (AMD EPYC).", "Our DFT code, r²SCAN relaxation, 2 runs (10 atoms, 5 steps): 14 s (196 k-points) and 16 s (384 k-points) on 16 vCPUs (AMD EPYC).", "Our DFT code, r²SCAN single point with band energies (10 atoms, 196 k-points, bands at 121 k-points): 17 s on 16 vCPUs (AMD EPYC).", "Our DFT code, r²SCAN single point with density of states (10 atoms, 147 k-points, 1,176-point k-mesh for the density of states): 18 s on 16 vCPUs (AMD EPYC).", "Our DFT code, r²SCAN+SOC single point with density of states (10 atoms, 147 k-points, 1,176-point k-mesh for the density of states): 52 s on 16 vCPUs (AMD EPYC).", "Together these used 61 vCPU-minutes."]}}